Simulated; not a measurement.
{"formula": "Ca6Ni2Bi", "space_group": "Immm", "property": "orbital make-up of the electronic states", "method": {"name": "r²SCAN, with Löwdin's projections of the states", "program": "our DFT code", "known_error": "In our tests on 61 crystals, our DFT code and VASP agreed within 0.05 eV on a centre and 1 point on a share nine times in ten, but another choice of orbitals often changes a share by 10 to 60% of itself, and typically moves a centre by 0.1 eV, or by 0.3 for an early metal's d and 0.7 for a metal's p."}, "notes": ["Our DFT code projects the states on free atoms' orbitals, made orthogonal by Löwdin's method, and our own script averages over energy, so counts and shares are approximate.", "A shell's centre is the mean energy of the middle 80% of its filled states, over all its element's atoms, and its marks are the means around their 10% and 90% points. Its count includes its share of the bonds, so a formally empty shell has one too.", "Energies are from the Fermi level, and states are counted down to −12 eV, or −17 for Bi 6s and Bi 6p. A shell may have gaps between its marks, so its centre is a mean and needn't be a level. Weight in a distant band can pull a mark far out, and the centre too.", "Densities of states are of both spins, and are converged to about 5%, except beside narrow peaks and in dips. Those at the Fermi level are averaged over about 0.1 eV, so beside a steep edge they take in its tail.", "The rest of the states lies in shells that aren't named, such as most elements' outer s, or in no orbital, as between the atoms. Most metals' empty p shells aren't projected on, so their neighbours' counts and shares take in part of that weight.", "The empty d shell of Ca is projected on for the shares, and not for the counts.", "The d shell of Ca is wide enough to take in part of the neighbours' states, so its weight at the Fermi level can be too high.", "These states are calculated without spin–orbit coupling, which would split Bi 6p."], "values": {"filled_shells": {"Ni 3d": {"electrons_per_atom": 9.1, "centre_eV": -1.48, "lower_mark_eV": -2.2, "upper_mark_eV": -0.8}, "Bi 6s": {"electrons_per_atom": 1.9, "centre_eV": -10.94, "lower_mark_eV": -11.1, "upper_mark_eV": -9.1}, "Bi 6p": {"electrons_per_atom": 4.9, "centre_eV": -2.42, "lower_mark_eV": -3.4, "upper_mark_eV": -1.0}}, "states_at_the_fermi_level_per_eV_per_atom": 0.5, "mean_states_per_eV_per_atom_in_ranges_from_the_fermi_level": {"−1.5 to 0 eV": 1.12, "−0.3 to 0 eV": 0.53, "0 to 0.3 eV": 0.48, "0 to 1.5 eV": 0.68}, "shares_at_the_fermi_level_percent": {"Ca 3d": 47, "Ni 3d": 18, "Bi 6p": 4, "the rest": 31}, "states_at_the_fermi_level_per_eV_per_atom_of_its_element": {"Ca 3d": 0.35, "Ni 3d": 0.4, "Bi 6s": 0.008, "Bi 6p": 0.18}}, "structure": {"cell": {"a": 9.738, "b": 10.208, "c": 10.404}, "sites": [["Ca", "8l", 0, 0.2829, 0.2255], ["Ca", "8m", 0.1971, 0, 0.1768], ["Ca", "8n", 0.2934, 0.3169, 0], ["Ni", "4g", 0, 0.1112, 0], ["Ni", "4i", 0, 0, 0.3908], ["Bi", "2b", 0, 0.5, 0.5], ["Bi", "2d", 0.5, 0, 0.5]], "relaxed_in": "r²SCAN", "starting_structure": "a calculated one from the Alexandria database"}, "ground_state": {"method": "r²SCAN", "program": "our DFT code", "energy_above_hull_meV_per_atom": 64, "magnetic_order": "none"}, "notes_on_the_results": {"notes": ["Within 1.5 eV of the Fermi level the density of states, per eV and atom and averaged over about 0.1 eV, is highest (2.32) at −1.05 eV. It stays above half of that from −1.38 to −0.88 eV. Within 1.5 eV of the Fermi level it is lowest (0.45) at +0.10 eV."]}, "run_times": {"this_property": ["Our DFT code, r²SCAN single point with density of states, 2 runs (18 atoms, 5×5×5 k-mesh, 10×10×10 k-mesh for the density of states): 2.3 to 2.4 min each on 16 vCPUs (Intel Xeon).", "Of these, the runs added for the analysis of the shells (methods run: r²SCAN) used 37 vCPU-minutes.", "Of these, the runs added for the analysis of the Fermi level (methods run: r²SCAN) used 39 vCPU-minutes.", "A calculation may also rest on runs that weren't added for it."]}}